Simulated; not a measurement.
{"formula": "NiGeSe", "space_group": "P2_1/c", "property": "orbital make-up of the electronic states", "method": {"name": "r²SCAN, with Löwdin's projections of the states", "program": "our DFT code", "known_error": "In our tests on 61 crystals, our DFT code and VASP agreed within 0.05 eV on a centre and 1 point on a share nine times in ten, but another choice of orbitals often changes a share by 10 to 60% of itself, and typically moves a centre by 0.1 eV, or by 0.3 for an early metal's d and 0.7 for a metal's p."}, "notes": ["Our DFT code projects the states on free atoms' orbitals, made orthogonal by Löwdin's method, and our own script averages over energy, so counts and shares are approximate.", "A shell's centre is the mean energy of the middle 80% of its filled states, over all its element's atoms, and its marks are the means around their 10% and 90% points. Its count includes its share of the bonds, so a formally empty shell has one too.", "Energies are from the Fermi level, and states are counted down to −12 eV, or −17 for Ge 4s, Ge 4p and Se 4p. A shell may have gaps between its marks, so its centre is a mean and needn't be a level. Weight in a distant band can pull a mark far out, and the centre too.", "Densities of states are of both spins, and are converged to about 5%, except beside narrow peaks and in dips. Those at the Fermi level are averaged over about 0.1 eV, so beside a steep edge they take in its tail.", "The rest of the states lies in shells that aren't named, such as most elements' outer s, or in no orbital, as between the atoms. Most metals' empty p shells aren't projected on, so their neighbours' counts and shares take in part of that weight.", "These states are calculated without spin–orbit coupling, which would split Se 4p."], "values": {"filled_shells": {"Ni 3d": {"electrons_per_atom": 8.8, "centre_eV": -2.57, "lower_mark_eV": -4.2, "upper_mark_eV": -1.6}, "Ge 4s": {"electrons_per_atom": 1.6, "centre_eV": -8.55, "lower_mark_eV": -11.1, "upper_mark_eV": -3.8}, "Ge 4p": {"electrons_per_atom": 2.5, "centre_eV": -3.74, "lower_mark_eV": null, "upper_mark_eV": -1.2}, "Se 4p": {"electrons_per_atom": 4.4, "centre_eV": -4.05, "lower_mark_eV": -7.1, "upper_mark_eV": -1.2}}, "states_at_the_fermi_level_per_eV_per_atom": 0.13, "mean_states_per_eV_per_atom_in_ranges_from_the_fermi_level": {"−1.5 to 0 eV": 0.37, "−0.3 to 0 eV": 0.11, "0 to 0.3 eV": 0.22, "0 to 1.5 eV": 0.37}, "shares_at_the_fermi_level_percent": {"Ni 3d": 43, "Se 4p": 27, "Ge 4p": 15, "Ge 4s": 9, "the rest": 6}, "states_at_the_fermi_level_per_eV_per_atom_of_its_element": {"Ni 3d": 0.17, "Ge 4s": 0.033, "Ge 4p": 0.059, "Se 4p": 0.11}}, "structure": {"cell": {"a": 6.016, "b": 5.801, "c": 5.95, "beta": 105.34}, "sites": [["Ni", "4e", 0.2496, 0.0049, 0.2413], ["Ge", "4e", 0.365, 0.1301, 0.6363], ["Se", "4e", 0.154, 0.6299, 0.3441]], "relaxed_in": "r²SCAN", "starting_structure": "a calculated one from the Open Quantum Materials Database"}, "ground_state": {"method": "r²SCAN", "program": "our DFT code", "energy_above_hull_meV_per_atom": 0, "magnetic_order": "none"}, "notes_on_the_results": {"notes": ["Part of Ge 4p lies far down, among the s bands, which pull its lower mark down to −9.5 eV, so that isn't given as a value.", "Within 1.5 eV of the Fermi level the density of states, per eV and atom and averaged over about 0.1 eV, is highest (0.91) at the lower end of that range. Within 1.5 eV of the Fermi level it is lowest (0.11) at −0.10 eV."]}, "run_times": {"this_property": ["Our DFT code, r²SCAN single point with density of states (12 atoms, 6×6×6 k-mesh, 12×12×12 k-mesh for the density of states): 46 s on 16 vCPUs (AMD EPYC)."]}}